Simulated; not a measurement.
{"formula": "CsRb2HgF6", "space_group": "P2_1/c", "property": "band gap", "method": {"name": "HSE06, without phonons or spin–orbit coupling, but for the values that name the coupling", "program": "dft", "known_error": "We have no test on such magnets, and in our tests on 44 magnetic insulators of 3d metals HSE06 missed the measured gap by 0.7 eV on average."}, "notes": ["Whether the gap is direct is judged in the zone of the magnetic cell, which is twice as large as the crystal's primitive cell and folds its bands.", "That is with the moments along c, and is only an estimate, since a magnet's band edges may be other states in the two methods.", "The remaining notes are on the crystal's structure and ground state.", "r²SCAN can choose the wrong magnetic order, or give one to a crystal that really has none."], "caution": "The crystal's structure or ground state is in some doubt; see the notes after the results.", "values": {"band_gap_eV": 1.59, "gap_type": "direct", "least_direct_gap_eV": 1.59, "band_gap_with_spin_orbit_eV": 1.62, "sizes_of_the_largest_moments_within_atomic_spheres_μB": {"Hg": 0.36, "F": 0.17}}, "structure": {"cell": {"a": 6.641, "b": 7.094, "c": 11.142, "beta": 124.04}, "sites": [["Cs", "2a", 0, 0, 0], ["Rb", "4e", 0.2141, 0.0458, 0.7375], ["Hg", "2d", 0.5, 0, 0.5], ["F", "4e", 0.2132, 0.1647, 0.4717], ["F", "4e", 0.2169, 0.7484, 0.3946], ["F", "4e", 0.4211, 0.0888, 0.2982]], "relaxed_in": "r²SCAN", "starting_structure": "a calculated one from the Alexandria database"}, "ground_state": {"method": "r²SCAN", "program": "dft", "energy_above_hull_meV_per_atom": 20, "band_gap_eV": 0.41, "band_gap_with_spin_orbit_eV": 0.44, "magnetic_order": "antiferromagnetic", "kind_of_order_is_decided_in_this_method": false}, "notes_on_the_results": {"notes": ["The gap with spin–orbit coupling is HSE06's, plus the 0.03 eV that the coupling adds to the gap in r²SCAN on this structure.", "The coupling changes the ground state's gap by at most a third, and on average narrows its direct gaps by under a third of the least one, so the bands are taken not to be inverted by it.", "The remaining notes are on the crystal's structure and ground state.", "The magnetic order is undecided, since the lowest states are too close to rank with confidence.", "The gap depends on the order: in r²SCAN and on the same k-points, another state, with a net moment of 1.0 μB per formula unit, has a gap that is 0.13 eV narrower.", "The ground state's band edges weren't searched for again with spin–orbit coupling, so its gap with that may be too wide."]}, "run_times": {"this_property": ["HSE06 single point with band energies (40 atoms, 9 k-points, bands at 7 k-points, spin-polarised): 2.0 min on 32 vCPUs (Intel Xeon)."]}}